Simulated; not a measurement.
{"formula": "Sr5Pd2Sn", "space_group": "I4/mcm", "property": "magnetic ground state among collinear orders", "method": {"name": "r²SCAN", "program": "dft", "known_error": "On metals with no moment on V to Ni or in an f shell in our tests, it told rightly whether a magnet has a net moment or is an antiferromagnet in 4 of 7, gave moments to 7 of 18 that have no magnetic order, and made weak magnets' moments several times too large. Its competing phases and elements may have used any of our builds. Put on one zero, their energies agreed within 0.13 meV per atom in nine of ten, but about one magnetic run in fifty ended in another state."}, "notes": ["The values with spin–orbit coupling rest on a further run, with no atom moved and the spins started along c. All the others leave it out.", "The polarisation is averaged over about 0.1 eV."], "caution": "Some of these results are doubtful; see the notes after them.", "structure": {"cell": {"a": 8.348, "c": 15.323}, "sites": [["Sr", "4c", 0, 0, 0], ["Sr", "16l", 0.1707, 0.6707, 0.1372], ["Pd", "8h", 0.3813, 0.8813, 0], ["Sn", "4a", 0, 0, 0.25]], "relaxed_in": "r²SCAN", "starting_structure": "a calculated one from the Alexandria database"}, "values": {"magnetic_order": "ferromagnetic", "kind_of_order_is_decided_in_this_method": false, "net_moment_μB_per_formula_unit": 0.33, "magnetisation_T": 0.015, "spin_polarisation_at_fermi_level_percent": 15, "with_spin_orbit": {"net_spin_moment_μB_per_formula_unit": 0.11}, "without_it_on_the_same_k_points": {"net_spin_moment_μB_per_formula_unit": 0.11}, "list_of_orders": [{"order": "parallel spins", "energy_meV_per_magnetic_atom": 0}, {"order": "no moments", "energy_meV_per_magnetic_atom": 2.4}]}, "ground_state": {"method": "r²SCAN", "program": "dft", "energy_above_hull_meV_per_atom": 14}, "notes_on_the_results": {"notes": ["By their coarse meshes of k-points, the list's energies can be several meV off.", "The magnetic order is undecided, since no order with opposed spins was tried. The values are for parallel spins. The moment lies between the atoms. DFT often gives a metal weak moments that the real one lacks, so this one's may not be real.", "This is the lowest state found from two collinear starts. The list's distances and energies, per Sr or Sn atom, are from rougher runs with fewer k-points, on the structure relaxed from parallel spins. With the two compared states relaxed and with the full k-points, the best other state lies 1.7 meV per Sr or Sn atom higher. Most of the moment lies outside the spheres of the atoms that count as magnetic, so these energies aren't couplings between those atoms' spins.", "Its states at the Fermi level have no value with spin–orbit coupling, since the ground state and the further runs with it and without it don't all have the same net moment, which may or may not be the coupling's doing."]}}